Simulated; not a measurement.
{"formula": "NaCrF6", "space_group": "Pnma", "property": "refractive index and optical absorption", "method": {"name": "r²SCAN+U by independent particles, moved to HSE06's gap, without excitons, local fields, phonons or spin–orbit coupling", "program": "dft", "known_error": "We have no test on magnets, and in our tests on 54 other crystals with direct gaps over 1.2 eV, it missed the refractive index measured below the gap by 3% on average."}, "notes": ["The onsets share the error of HSE06's gap. In our tests on 44 magnetic insulators of 3d metals, HSE06 missed the measured gap, mostly an edge of absorption, by 0.7 eV on average, and was usually too wide.", "Coordinates of k are in the reciprocal axes of the conventional cell.", "The remaining notes are on the crystal's structure and ground state.", "In our tests on five chlorides and bromides, the gap in r²SCAN with a U was up to 1.5 eV too narrow. We have tested no fluoride, whose gap may be several eV too narrow.", "r²SCAN+U can choose the wrong magnetic order, or give one to a crystal that really has none."], "caution": "Some of these results are doubtful; see the notes after them.", "values": {"refractive_index_at_long_wavelengths": 1.68, "electronic_permittivity": 2.81, "refractive_index_at_589_nm": 1.73, "refractive_index_at_589_nm_by_polarisation": {"along a": 1.72, "along b": 1.68, "along c": 1.79}, "birefringence_at_long_wavelengths": 0.094, "birefringence_at_589_nm": 0.11, "abbe_number": 16, "onset_of_direct_absorption_at_1_per_μm_eV": 2.98, "onset_above_band_gap_eV": 0.08, "onset_of_direct_absorption_at_10_per_μm_eV": 4.47, "direct_absorption_at_589_nm_per_μm": 0, "efficiency_of_an_ideal_solar_cell_0.5_μm_thick_by_direct_absorption_percent": 2.5}, "structure": {"cell": {"a": 9.417, "b": 5.836, "c": 7.603}, "sites": [["Na", "4c", 0.0028, 0.25, 0.1651], ["Cr", "4c", 0.23, 0.25, 0.6169], ["F", "4c", 0.1653, 0.25, 0.4003], ["F", "4c", 0.305, 0.25, 0.8217], ["F", "8d", 0.1072, 0.0339, 0.6749], ["F", "8d", 0.1419, 0.5365, 0.0494]], "relaxed_in": "r²SCAN+U (U = 1 eV on Cr)", "starting_structure": "a calculated one from the Materials Project"}, "ground_state": {"method": "r²SCAN+U", "program": "dft", "energy_above_hull_meV_per_atom": 0, "magnetic_order": "ferromagnetic", "kind_of_order_is_decided_in_this_method": false}, "notes_on_the_results": {"notes": ["Every transition is moved up by 2.00 eV, which makes the least direct gap 2.97 eV, as in HSE06. The band gap in HSE06 is 2.90 eV, and without phonons nothing is absorbed between the two.", "The transition across r²SCAN+U's least direct gap, at a point near k = (0, 0.33, 0.2), is forbidden or nearly so: its Kane energy 2|p|²/m is under 0.01 eV. No transition at that point up to 3.0 eV higher has a mean Kane energy of 1 eV.", "Some polarisation reaches 1 per μm at 2.97 eV, but from 3.30 to 4.22 eV none does, and only at 4.28 eV do they all. By axis, it is first reached at 2.97 eV along a, 4.23 eV along b and 3.00 eV along c. In between, the strongest absorption falls back to 0.00 per μm, at 3.50 eV.", "Up to 10 eV, the mean ε₂, smoothed, has 5 peaks, of which the lowest in energy and the most prominent are 0.32 at 3.1 eV, 3.2 at 5.1 eV, 3.3 at 8.5 eV and 3.5 at 9.5 eV.", "Sunlight (AM1.5G) offers 2.4 mA/cm² above the band gap of 2.90 eV, of which a film 500 nm thick on a mirror, with no reflection at its front, absorbs 1.1 by direct transitions. With only the radiative loss of a perfect absorber with that gap, a film's efficiency would be 2.5%. That is as uncertain as the absorption near the edge.", "The shift exceeds the gap that it corrects, so the strength of the absorption near the edge is uncertain. Where that absorption is strong, the index is uncertain too, even at long wavelengths. In a magnet one shift for all transitions is crude, and those within an ion's own shell, which colour many such crystals, are missing.", "A weaker band lies below the main absorption, and the onset at 1 per μm may be either's.", "The remaining notes are on the crystal's structure and ground state.", "The magnetic order is undecided, since the lowest states are too close to rank with confidence.", "The gap depends on the order: in r²SCAN+U and on the same k-points, another state, with opposed spins and no net moment, has a gap that is 0.13 eV wider."]}, "run_times": {"this_property": ["HSE06 single point with band energies (32 atoms, 24 k-points, bands at 6 k-points, spin-polarised): 2.2 min on 16 vCPUs (AMD EPYC).", "r²SCAN+U single point with independent-particle optics, 2 runs (32 atoms, 90 k-points, spin-polarised): 70 s (1 k-point for the optics, 61 empty bands) and 13 min (112 empty bands) on 16 vCPUs (AMD EPYC).", "Together these used 4.5 vCPU-hours."]}}